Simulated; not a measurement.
{"material": "amorphous Zr₇₈Al₁₃Ta₉", "family": "amorphous metals", "design": {"base": "Zr", "second": "Al", "second_percent": 13, "third": "Ta", "third_percent": 9, "fourth": null, "fourth_percent": 0}, "nominal_atomic_percent": {"Al": 13.0, "Ta": 9.0, "Zr": 78.0}, "method": "One cell of this glass, which learned potentials quenched from the melt and DFT then relaxed. One cell's values scatter about the glass's. So fast a quench leaves more disorder than a real glass has, and the composition may really crystallise or unmix. VASP then calculated the cells in r²SCAN at one k-point, without spin. A cell counts as relaxed if no force is over 0.15 eV/Å. For the moduli, our DFT code relaxed the atoms of this cell further, to a tolerance of 0.01 eV/Å, in r²SCAN at one k-point, at VASP's volume and with spin treated as in VASP. Atoms moved by up to 0.87 Å, so the moduli are of a slightly different structure from the other values'. Our DFT code then relaxed the atoms again under each of six strains, at ±1%. A cell gives no moduli if an atom then moves by over 0.15 Å. One k-point is coarse for a metal, so a finer mesh could move the moduli either way. The moduli are Voigt's averages, an upper bound. Neighbours are counted within the mean of their solid-angle shells, and their means are over the atoms. The mean bond length averages each kind of bond's median. The formation energy is from the elements' crystals and molecules, whose runs had their own cutoff and k-meshes, with no correction.", "check_against_measurements": {"summary": "Against measurements on amorphous metals, this method's mean error, and its root-mean-square error in a change, were: density 3% high and 9% (31 cases); Young's modulus 9% low and 17% (58 cases, and 2 with no value). Over amorphous materials of all sorts, they were 1% high and 2% for 50 bond lengths, and 1% high and 13% for 53 coordination numbers. No formation energy or thermal conductivity was compared. Magnetisations were compared almost only for alloys rich in Fe, Co and Ni. The spins start parallel, so a dilute alloy can keep a moment here and really be no ferromagnet, as Co₄₅Y₅₅ did, with 0.12 T. Moduli for which DFT relaxed the atoms under strain, as here, weren't compared with measurements. In those that were, a learned potential proposed how the atoms shift, which relaxes them less fully, and so gives stiffer values. So this record's method is probably further below measured moduli, on average, than that comparison shows.", "properties": {"density": {"bar": "missed, with an error in a change of 9%, against a bar of 5.5% and 80% for predicting no change", "least_change_taken_as_resolved": "10%"}, "Young's modulus": {"bar": "unchecked", "least_change_taken_as_resolved": "22%"}}}, "atoms_in_the_cell": {"Al": 13, "Ta": 9, "Zr": 78}, "density_g_per_cm3": 6.898, "youngs_modulus_gpa": 61.545, "mean_coordination": 12.54, "mean_bond_length_angstrom": 3.144, "formation_energy_ev_per_atom": -0.009, "bulk_modulus_gpa": 97.242, "shear_modulus_gpa": 22.067, "failures": [], "structure_from_the_learned_potential": {"cubic_cell_side_angstrom": 13.005, "positions_angstrom": {"Al": [[7.231, 2.549, 3.555], [1.319, 11.256, 8.901], [0.825, 9.694, 6.687], [6.862, 12.597, 10.02], [10.184, 12.237, 10.965], [9.502, 10.521, 2.19], [2.859, 8.772, 4.891], [9.24, 2.636, 7.721], [6.725, 6.306, 0.818], [4.874, 10.714, 0.455], [4.193, 7.821, 10.268], [7.504, 6.612, 5.895], [3.773, 1.567, 6.393]], "Ta": [[8.693, 0.961, 5.45], [3.856, 5.352, 1.308], [4.478, 12.809, 11.712], [0.612, 1.193, 0.218], [9.384, 7.006, 12.844], [11.782, 1.594, 11.428], [3.109, 4.224, 6.503], [10.797, 12.412, 3.881], [8.218, 0.045, 2.762]], "Zr": [[11.74, 7.751, 7.42], [11.165, 3.803, 9.682], [6.271, 5.365, 3.642], [3.53, 2.334, 12.963], [7.222, 7.123, 10.944], [6.128, 3.781, 6.291], [6.564, 1.273, 7.767], [11.1, 9.56, 4.635], [0.876, 6.337, 1.43], [1.153, 0.124, 6.703], [11.568, 10.199, 9.361], [9.128, 12.564, 8.139], [3.487, 11.532, 6.06], [11.821, 4.594, 6.657], [1.394, 6.617, 6.608], [3.677, 9.227, 7.872], [8.627, 4.541, 11.841], [0.31, 5.66, 9.292], [8.098, 7.946, 3.208], [12.915, 11.641, 11.764], [4.446, 7.931, 12.964], [0.889, 11.204, 4.221], [2.364, 12.126, 0.843], [2.174, 6.392, 11.809], [11.951, 5.712, 12.191], [10.249, 2.295, 3.273], [6.244, 2.067, 11.347], [10.739, 0.015, 0.81], [12.938, 0.942, 3.018], [6.427, 11.014, 7.608], [6.09, 3.532, 1.094], [1.072, 2.832, 8.237], [3.518, 5.632, 8.812], [0.205, 7.88, 4.05], [8.424, 11.078, 5.093], [5.686, 10.147, 10.71], [10.38, 9.798, 12.455], [2.17, 9.022, 1.751], [8.955, 1.745, 10.461], [11.531, 1.592, 6.0], [6.79, 4.243, 9.223], [9.007, 8.948, 7.17], [11.023, 7.797, 1.947], [6.653, 10.651, 2.742], [1.188, 2.972, 5.027], [10.535, 7.414, 10.162], [1.566, 3.427, 1.927], [9.138, 5.04, 2.084], [0.073, 8.586, 12.357], [4.233, 3.18, 3.736], [12.497, 10.695, 1.753], [2.746, 10.272, 11.291], [11.371, 11.517, 6.616], [10.278, 6.746, 4.966], [8.588, 2.003, 0.578], [1.171, 3.569, 11.429], [1.783, 0.666, 10.597], [5.437, 0.458, 1.638], [5.898, 0.104, 4.783], [4.554, 6.59, 6.026], [11.492, 3.278, 0.721], [9.013, 4.098, 5.269], [4.889, 7.886, 2.798], [2.454, 5.787, 3.888], [5.89, 9.155, 5.404], [7.466, 9.089, 0.342], [12.152, 4.804, 3.503], [4.006, 12.587, 8.804], [3.865, 11.011, 3.208], [11.956, 0.529, 8.909], [1.211, 8.323, 9.386], [8.481, 9.909, 10.129], [9.147, 5.716, 8.039], [6.333, 7.705, 8.287], [7.644, 12.105, 12.759], [4.014, 2.652, 9.284], [2.837, 0.703, 3.556], [4.912, 4.98, 11.538]]}}, "structure_relaxed_by_dft": {"cubic_cell_side_angstrom": 12.985, "positions_angstrom": {"Al": [[7.31, 2.585, 3.524], [1.312, 11.183, 8.902], [0.828, 9.666, 6.704], [6.838, 12.591, 9.948], [10.162, 12.273, 10.968], [9.455, 10.556, 2.246], [2.864, 8.704, 4.95], [9.206, 2.655, 7.685], [6.739, 6.347, 0.833], [4.938, 10.78, 0.422], [4.19, 7.79, 10.232], [7.478, 6.557, 5.986], [3.795, 1.563, 6.337]], "Ta": [[8.686, 0.987, 5.429], [3.893, 5.472, 1.35], [4.395, 12.788, 11.634], [0.679, 1.213, 0.166], [9.382, 7.078, 12.832], [11.691, 1.629, 11.467], [2.995, 4.235, 6.41], [10.831, 12.367, 3.921], [8.159, 0.091, 2.72]], "Zr": [[11.715, 7.724, 7.416], [11.173, 3.647, 9.598], [6.277, 5.375, 3.63], [3.579, 2.361, 12.724], [7.205, 7.2, 10.953], [6.083, 3.689, 6.195], [6.543, 1.233, 7.659], [11.122, 9.571, 4.676], [0.667, 6.205, 1.372], [1.237, 0.096, 6.727], [11.569, 10.168, 9.458], [9.164, 12.665, 8.231], [3.562, 11.479, 5.913], [11.811, 4.572, 6.651], [1.346, 6.635, 6.577], [3.716, 9.293, 7.849], [8.534, 4.635, 11.845], [0.26, 5.647, 9.344], [8.087, 8.005, 3.272], [12.882, 11.586, 11.795], [4.482, 8.034, 12.943], [0.848, 11.207, 4.276], [2.357, 12.09, 0.826], [2.232, 6.34, 11.826], [11.76, 5.487, 12.111], [10.314, 2.349, 3.363], [6.231, 2.056, 11.309], [10.677, 0.062, 0.842], [12.91, 0.892, 2.915], [6.41, 11.016, 7.567], [6.035, 3.549, 1.14], [1.113, 2.814, 8.183], [3.401, 5.521, 8.881], [0.206, 7.928, 4.008], [8.471, 11.062, 5.129], [5.692, 10.137, 10.674], [10.377, 9.855, 12.471], [2.059, 8.83, 1.602], [8.882, 1.818, 10.474], [11.552, 1.514, 6.039], [6.775, 4.318, 9.095], [9.017, 8.908, 7.2], [10.996, 7.866, 1.962], [6.567, 10.677, 2.888], [1.194, 2.81, 4.99], [10.489, 7.425, 10.214], [1.758, 3.375, 1.874], [9.169, 5.083, 2.083], [12.899, 8.384, 12.272], [4.299, 3.12, 3.761], [12.496, 10.666, 1.757], [2.707, 10.251, 11.288], [11.265, 11.429, 6.713], [10.245, 6.717, 4.952], [8.619, 2.155, 0.622], [1.147, 3.528, 11.327], [1.757, 0.578, 10.499], [5.372, 0.471, 1.567], [5.879, 0.181, 4.686], [4.537, 6.458, 6.124], [11.56, 3.202, 0.871], [8.988, 4.127, 5.295], [4.919, 7.936, 2.793], [2.438, 5.787, 3.811], [5.83, 9.058, 5.452], [7.445, 9.168, 0.365], [12.245, 4.808, 3.578], [3.956, 12.627, 8.666], [3.693, 10.793, 3.048], [12.025, 0.528, 8.924], [1.299, 8.271, 9.379], [8.477, 9.947, 10.169], [9.248, 5.71, 8.104], [6.335, 7.709, 8.325], [7.623, 12.204, 12.68], [4.046, 2.625, 9.274], [2.83, 0.664, 3.473], [5.034, 5.006, 11.547]]}}, "run_times": ["tight r²SCAN relaxation in our DFT code, 6 runs (100 atoms): 39 to 162 s each on 16 vCPUs (AMD EPYC, Intel Xeon).", "r²SCAN relaxations in our DFT code at a strain of each sign, 21 runs (100 atoms): 62 to 265 s each on 16 vCPUs (AMD EPYC, Intel Xeon)."]}